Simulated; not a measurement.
{"formula": "CsGdZnPo3", "space_group": "Cmcm", "property": "Bader charges", "method": {"name": "r²SCAN+rVV10, with Bader's analysis of the density", "program": "our DFT code", "known_error": "In our tests on over 100 crystals, our DFT code's and VASP's mean charges of an element differed by 0.01 e in the median, and by about 0.3 e at most, in perchlorates, where our DFT code's match a calculation with all the electrons."}, "notes": ["Sites are numbered by element in the order of the structure's list, and are given only where an element's atoms differ by 0.05 e or more.", "A Bader charge is not an oxidation state: in a salt it's usually smaller, and in an alloy it also counts how the atoms share the space.", "Our own script averages the atoms' charges, and gives any maximum of the density on a bond between two like atoms of a non-metal or metalloid to those atoms.", "The values leave out spin–orbit coupling.", "The remaining notes are on the crystal's structure and ground state.", "Nearly all the compounds of Po from which the hull is built are copies of like elements' compounds, so a missing competing phase is likelier than usual.", "The ground state's band edges weren't searched for again with spin–orbit coupling, so its gap with that may be too wide. The ground state's two gaps alone don't show whether spin–orbit coupling has inverted the bands.", "Without spin–orbit coupling, the gap in r²SCAN+rVV10 of a compound of Pb, Bi or Po can be far wider than the real one, as it is in PbTe and Bi₂Te₃.", "With spin–orbit coupling a gap in r²SCAN+rVV10 is usually too narrow, unless the bands are inverted, so it needn't be nearer the real one than the gap without.", "r²SCAN+rVV10 can choose the wrong magnetic order, or give one to a crystal that really has none."], "values": {"mean_charges_e": {"Cs": 0.76, "Gd": 1.69, "Zn": 0.41, "Po": -0.96}, "charges_of_unlike_sites_e": {"Po1": -0.91, "Po2": -0.98}, "mean_basin_volumes_Å3": {"Cs": 39.6, "Gd": 19.4, "Zn": 18.2, "Po": 50.4}}, "structure": {"cell": {"a": 4.505, "b": 16.981, "c": 11.949}, "sites": [["Cs", "4c", 0, 0.254, 0.25], ["Gd", "4a", 0, 0, 0], ["Zn", "4c", 0, 0.541, 0.25], ["Po", "4c", 0, 0.9393, 0.25], ["Po", "8f", 0, 0.3732, 0.5566]], "relaxed_in": "r²SCAN+rVV10", "starting_structure": "a guess, made by putting other elements into another crystal's structure, with its cell estimated from like compounds, by learned potentials and a fit to DFT's volumes"}, "ground_state": {"method": "r²SCAN+rVV10", "program": "our DFT code", "energy_above_hull_meV_per_atom": 0, "magnetic_order": "antiferromagnetic"}, "run_times": {"this_property": ["Our DFT code, r²SCAN+rVV10 single point with Bader charges (24 atoms, 48 k-points, spin-polarised): 3.1 min on 16 vCPUs (AMD EPYC)."]}}